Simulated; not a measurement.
{"formula": "Zn4SeS3", "space_group": "P-43m", "property": "a dopant's or impurity's charge states, levels and formation energy", "of": {"defect": "Rh on Zn's site"}, "series": ["Guests on Zn's site in Zn4SeS3 (P-43m)", "Rh on Zn's site in different crystals"], "results": {"r²SCAN": {"method": {"name": "r²SCAN supercell at one k-point, searched from several starting structures in PBEsol, corrected for its size, and set against HSE06's band edges, with the energies of the states that are stable or nearly so from a larger supercell of 96 atoms", "program": "VASP 6.6.1 for the supercells and the alignment of the band edges, and our DFT code for the host's permittivities, gap in HSE06 and competing phases, with our own scripts for the search, the relaxations and the size correction", "known_error": "As it's run here, against 33 measured levels of 4d and 5d metals on a site (21 in Si or Ge), this method was 0.18 eV off on average, or 14% of the gap (35% at worst), and mostly too high, where guessing mid-gap is 26% off. Any that it didn't find in the gap (5) count as at its edge. That passed our mark. The tests of the method as it's run here weren't blind: the calculation, and our rules for which values count, were refined after results on those cases had been seen, though nothing was fitted to them. Formation energies were checked only for 8 interstitial 3d metals in Si, and were 0.43 eV (16%) from measured ones on average, and mostly too low.", "formation_energies": "They are VASP's, all lowered by 0.01 eV, which is our DFT code's difference from it on single points at a charge of 0, each with its own elements. That is because VASP's PAW files here are lighter."}, "values": {"host_band_gap_in_HSE06_eV": 3.03, "stable_charges": [2, 1, 0, -1], "transition_levels": [{"charges": "+2/+1", "above_valence_band_eV": 0.21, "below_conduction_band_eV": 2.83}, {"charges": "+1/0", "above_valence_band_eV": 0.69, "below_conduction_band_eV": 2.35}, {"charges": "0/-1", "above_valence_band_eV": 2.19, "below_conduction_band_eV": 0.85}], "formation_energy_with_fermi_level_at_valence_band_top_eV": {"+3": 1.33, "+2": 0.82, "+1": 1.03, "0": 1.72, "-1": 3.9, "-2": 7.01, "-3": 10.49}, "formation_energy_with_fermi_level_in_mid_gap_eV": 1.72, "growth_for_these_energies": {"favours_the_defect": "most", "chemical_potentials_from_elements_at_0_K_eV": {"Rh": -0.14, "Zn": -0.94}, "in_equilibrium_with": ["the phases into which the crystal would decompose, in its place", "solid Rh₃Se₄ (structure by analogy)", "solid Rh₁₇S₁₅ from the Materials Project", "solid ZnSe from the Materials Project", "solid ZnS from the Materials Project"]}, "unpaired_electrons": {"+2": 1, "+1": null, "0": 3, "-1": 2}, "capture_of_a_carrier": {"charge_before": -1, "captures": "hole", "zero_phonon_line_eV": 2.19, "relaxation_energy_eV": 0.42, "mean_phonon_energy_meV": 23, "huang_rhys_factor": 18.0, "classical_barrier_to_nonradiative_capture_eV": 1.86, "emission_peak_if_radiative_eV": 1.77, "emission_width_at_300_K_eV": 0.36}}, "bader_charges": {"method": "Bader's partition of r²SCAN's density in our DFT code, on VASP's structures and spins, in units of e. They are usually much smaller than formal charges.", "by_the_cell's_charge": {"+2": {"guest": 0.59, "atom_that_it_replaces": 0.93, "nearest_neighbours": [{"element": "Se", "count": 1, "mean_charge": -0.47, "in_the_perfect_crystal": -0.84}, {"element": "S", "count": 3, "mean_charge": -0.7, "in_the_perfect_crystal": -0.97}]}, "+1": {"guest": 0.57, "atom_that_it_replaces": 0.93, "nearest_neighbours": [{"element": "Se", "count": 1, "mean_charge": -0.53, "in_the_perfect_crystal": -0.84}, {"element": "S", "count": 3, "mean_charge": -0.81, "in_the_perfect_crystal": -0.97}]}, "0": {"guest": 0.56, "atom_that_it_replaces": 0.93, "nearest_neighbours": [{"element": "Se", "count": 1, "mean_charge": -0.73, "in_the_perfect_crystal": -0.84}, {"element": "S", "count": 3, "mean_charge": -0.88, "in_the_perfect_crystal": -0.97}]}, "−1": {"guest": 0.32, "atom_that_it_replaces": 0.93, "nearest_neighbours": [{"element": "Se", "count": 1, "mean_charge": -0.77, "in_the_perfect_crystal": -0.84}, {"element": "S", "count": 3, "mean_charge": -0.93, "in_the_perfect_crystal": -0.97}]}}}, "second_code": {"method": "Our DFT code repeated the stable states in r²SCAN as single points on VASP's structures and spins, with its own PAW files and its own energies of the elements. It then searched each for a lower electronic state, with the spin free and the atoms held. The structures, the band edges, any change in a larger supercell and any hydrogen-like estimate are taken from the first calculation, so those aren't checked.", "levels_above_valence_band": {"(+2/+1)": {"VASP_eV": 0.21, "dft_eV": 0.21, "difference_as_percent_of_the_gap": 0.0}, "(+1/0)": {"VASP_eV": 0.69, "dft_eV": 0.68, "difference_as_percent_of_the_gap": -0.3}, "(0/−1)": {"VASP_eV": 2.19, "dft_eV": 2.17, "difference_as_percent_of_the_gap": -0.5}}, "formation_energy_from_the_elements_in_mid_gap": {"VASP_eV": 2.53, "dft_eV": 2.52, "difference_as_percent": -0.4}, "search_by_charge": {"+2": "It found no state more than 0.05 eV lower.", "+1": "It found no state more than 0.05 eV lower.", "0": "It found no state more than 0.05 eV lower.", "−1": "It found no state more than 0.05 eV lower."}}}, "HSE06": {"method": {"name": "HSE06 supercell at one k-point, with the atoms relaxed from where r²SCAN left them after a search in PBEsol, and corrected for its size, with r²SCAN's changes of energy in a larger supercell of 96 atoms", "program": "Our DFT code, after the semilocal runs in VASP 6.6.1, with our own scripts for the search, the relaxations and the size correction", "known_error": "As it's run here, against 33 measured levels of 4d and 5d metals on a site (21 in Si or Ge), this method was 0.12 eV off on average, or 10% of the gap (32% at worst), and mostly too high, where guessing mid-gap is 26% off. Any that it didn't find in the gap (6) count as at its edge. That passed our mark. The tests of the method as it's run here weren't blind: the calculation, and our rules for which values count, were refined after results on those cases had been seen, though nothing was fitted to them."}, "values": {"host_band_gap_eV": 3.03, "stable_charges": [1, 0, -1], "transition_levels": [{"charges": "+1/0", "above_valence_band_eV": 0.49, "below_conduction_band_eV": 2.55}, {"charges": "0/-1", "above_valence_band_eV": 2.14, "below_conduction_band_eV": 0.89}], "capture_of_a_carrier": {"charge_before": -1, "captures": "hole", "zero_phonon_line_eV": 2.14, "relaxation_energy_eV": 0.43, "mean_phonon_energy_meV": 23, "huang_rhys_factor": 19.1, "classical_barrier_to_nonradiative_capture_eV": 1.7, "emission_peak_if_radiative_eV": 1.71, "emission_width_at_300_K_eV": 0.36}}}, "DD-RSH-CAM": {"method": {"name": "DD-RSH-CAM supercell at one k-point, with the atoms relaxed from where r²SCAN left them after a search in PBEsol, and corrected for its size, with r²SCAN's changes of energy in a larger supercell of 96 atoms", "program": "Our DFT code, after the semilocal runs in VASP 6.6.1, with our own scripts for the search, the relaxations and the size correction", "known_error": "As it's run here, against 31 measured levels of 4d and 5d metals on a site (21 in Si or Ge), this method was 0.17 eV off on average, or 13% of the gap (32% at worst), and mostly too high, where guessing mid-gap is 25% off. Any that it didn't find in the gap (6) count as at its edge. That passed our mark. It gave no value for 2 more. The tests of the method as it's run here weren't blind: the calculation, and our rules for which values count, were refined after results on those cases had been seen, though nothing was fitted to them."}, "values": {"host_band_gap_eV": 3.71, "stable_charges": [2, 1, 0, -1], "transition_levels": [{"charges": "+2/+1", "above_valence_band_eV": 0.1, "below_conduction_band_eV": 3.61}, {"charges": "+1/0", "above_valence_band_eV": 0.56, "below_conduction_band_eV": 3.15}, {"charges": "0/-1", "above_valence_band_eV": 2.62, "below_conduction_band_eV": 1.09}], "capture_of_a_carrier": {"charge_before": -1, "captures": "hole", "zero_phonon_line_eV": 2.62, "relaxation_energy_eV": 0.45, "mean_phonon_energy_meV": 23, "huang_rhys_factor": 19.3, "classical_barrier_to_nonradiative_capture_eV": 2.59, "emission_peak_if_radiative_eV": 2.17, "emission_width_at_300_K_eV": 0.37}}}}, "agreement": "The functionals r²SCAN, HSE06 and DD-RSH-CAM agree that this defect can turn positive (a donor level) or negative (an acceptor level), but not on its charges: in r²SCAN and DD-RSH-CAM it is stable at a charge of +2, +1, 0 and −1; in HSE06 at +1, 0 and −1. A level counts here however deep it is, and needn't dope the crystal. Of the levels that can be compared, (+1/0) differs most: r²SCAN, HSE06 and DD-RSH-CAM put it 23%, 16% and 15% of the way up their gaps, and differ by 8% of the gap. These results aren't independent: the hybrids start from r²SCAN's structures and spins, or from each other's, and try no other charge, and r²SCAN takes HSE06's band edges.", "formation_energy_from_the_elements_in_mid_gap": {"about": "The guest comes from its element at 0 K, and any atom that it replaces returns to its own, so no compound limits their chemical potentials. The Fermi level is in the middle of HSE06's gap, and each method has its own lowest charge there. The elements have r²SCAN's structures and magnetic orders in each method, but for weak moments and moves worth under 0.05 eV, and any change that r²SCAN found in a larger supercell is added in each. Unless it's noted otherwise, the r²SCAN and rev-vdW-DF2 values are VASP's, shifted by our DFT code's difference from it on single points in r²SCAN. The HSE06 value comes from the same code and supercells as its levels, with no dispersion forces. The rev-vdW-DF2 value comes from single points in VASP on r²SCAN's structures and spins, at each charge within 0.5 eV of the lowest in r²SCAN. HSE06's and rev-vdW-DF2's formation energies haven't been checked against measurements. HSE06's value rests on elemental Rh, and a hybrid is poorly suited to a metal with partly filled d bands.", "r²SCAN": {"program": "VASP, shifted towards our DFT code", "charge": 0, "energy_eV": 2.52}, "HSE06": {"program": "our DFT code", "charge": 0, "energy_eV": 2.09, "by_charge_with_fermi_level_at_valence_band_top_eV": {"+1": 1.6, "0": 2.09, "−1": 4.23}}, "rev-vdW-DF2": {"program": "VASP, shifted towards our DFT code", "charge": 0, "energy_eV": 2.85}, "agreement": {"on_the_sign": "they agree", "spread_eV": 0.76, "spread_as_percent_of_the_mean_size": 31}}, "explaining_quantities": {"about": "These are for the first supercell, and the charges that came out stable, except those whose energy is only an estimate. Each functional relaxes from the last one's structure, and stops once it's predicted to gain under 8 meV more (16 in r²SCAN, after its first step), so distances may be a few hundredths of an Å off its own minimum, or still the last one's. One k-point can split bonds that should be equal, by as much as 6% for a soft centre in a narrow gap, and so a splitting of that size doesn't show a real distortion. A guest's move off its site may be false too. Orbitals are Kohn–Sham ones at the supercell's one k-point, which misses the band edges, and count from that functional's own valence-band top with no correction for the cell's charge, so they aren't transition levels. The nearest atoms needn't all be bonded.", "host_band_edges_on_r²SCAN's_structure_with_the_mean_potentials_aligned": {"r²SCAN": {"valence_band_top_eV": 0.0, "conduction_band_bottom_eV": 2.4}, "HSE06": {"valence_band_top_eV": -0.42, "conduction_band_bottom_eV": 2.62}}, "host_static_permittivity_in_r²SCAN_principal_values": [8.8, 8.8, 8.8], "r²SCAN": {"moments_and_shares": "within VASP's atomic spheres", "nearest_atoms_of_the_replaced_atom_Å": {"S": [2.34, 2.34, 2.34], "Se": [2.42]}, "by_charge": {"+2": {"nearest_atoms_Å": {"S": [2.28, 2.29, 2.3], "Se": [2.39]}, "guest_off_its_site_Å": 0.13, "largest_move_of_a_host_atom_Å": 0.14, "the_cell's_moment_μB": 1, "moment_on_the_guest_μB": 0.53, "highest_filled_orbital": {"eV": -0.24, "percent_on_the_guest": 36}, "lowest_empty_orbital": {"eV": 0.25, "percent_on_the_guest": 49}}, "+1": {"is_settled": false, "nearest_atoms_Å": {"S": [2.34, 2.35, 2.38], "Se": [2.4]}, "guest_off_its_site_Å": 0.09, "largest_move_of_a_host_atom_Å": 0.11, "the_cell's_moment_μB": 2, "moment_on_the_guest_μB": 1.21, "highest_filled_orbital": {"eV": 0.03, "percent_on_the_guest": 42}, "lowest_empty_orbital": {"eV": 0.45, "percent_on_the_guest": 49}}, "0": {"nearest_atoms_Å": {"S": [2.4, 2.4, 2.4], "Se": [2.51]}, "guest_off_its_site_Å": 0.05, "largest_move_of_a_host_atom_Å": 0.07, "the_cell's_moment_μB": 3, "moment_on_the_guest_μB": 1.9, "highest_filled_orbital": {"eV": 0.33, "percent_on_the_guest": 44}, "lowest_empty_orbital": {"eV": 1.58, "percent_on_the_guest": 73}}, "-1": {"nearest_atoms_Å": {"S": [2.37, 2.37, 2.46], "Se": [2.57]}, "guest_off_its_site_Å": 0.33, "largest_move_of_a_host_atom_Å": 0.22, "the_cell's_moment_μB": 2, "moment_on_the_guest_μB": 1.41, "highest_filled_orbital": {"eV": 1.51, "percent_on_the_guest": 75}, "lowest_empty_orbital": {"eV": 2.62, "percent_on_the_guest": 78}}}}, "HSE06": {"moments_and_shares": "Hirshfeld's and Voronoi's, in our DFT code", "nearest_atoms_of_the_replaced_atom_Å": {"S": [2.34, 2.34, 2.34], "Se": [2.42]}, "by_charge": {"+1": {"nearest_atoms_Å": {"S": [2.32, 2.32, 2.35], "Se": [2.38]}, "guest_off_its_site_Å": 0.1, "largest_move_of_a_host_atom_Å": 0.15, "the_cell's_moment_μB": 2, "moment_on_the_guest_μB": 1.25, "highest_filled_orbital": {"eV": -0.11, "percent_on_the_guest": 24}, "lowest_empty_orbital": {"eV": 1.12, "percent_on_the_guest": 39}}, "0": {"nearest_atoms_Å": {"S": [2.38, 2.38, 2.38], "Se": [2.48]}, "guest_off_its_site_Å": 0.04, "largest_move_of_a_host_atom_Å": 0.05, "the_cell's_moment_μB": 3, "moment_on_the_guest_μB": 1.99, "highest_filled_orbital": {"eV": 0.22, "percent_on_the_guest": 28}, "lowest_empty_orbital": {"eV": 2.47, "percent_on_the_guest": 60}}, "-1": {"nearest_atoms_Å": {"S": [2.36, 2.36, 2.45], "Se": [2.52]}, "guest_off_its_site_Å": 0.32, "largest_move_of_a_host_atom_Å": 0.2, "the_cell's_moment_μB": 2, "moment_on_the_guest_μB": 1.46, "highest_filled_orbital": {"eV": 1.34, "percent_on_the_guest": 57}, "lowest_empty_orbital": {"eV": 3.61, "percent_on_the_guest": 53}}}}, "DD-RSH-CAM": {"moments_and_shares": "Hirshfeld's and Voronoi's, in our DFT code", "nearest_atoms_of_the_replaced_atom_Å": {"S": [2.34, 2.34, 2.34], "Se": [2.42]}, "by_charge": {"+2": {"nearest_atoms_Å": {"S": [2.23, 2.25, 2.26], "Se": [2.36]}, "guest_off_its_site_Å": 0.17, "largest_move_of_a_host_atom_Å": 0.19, "the_cell's_moment_μB": 1, "moment_on_the_guest_μB": 0.64, "highest_filled_orbital": {"eV": -0.48, "percent_on_the_guest": 12}, "lowest_empty_orbital": {"eV": 1.45, "percent_on_the_guest": 37}}, "+1": {"nearest_atoms_Å": {"S": [2.32, 2.32, 2.35], "Se": [2.37]}, "guest_off_its_site_Å": 0.09, "largest_move_of_a_host_atom_Å": 0.15, "the_cell's_moment_μB": 2, "moment_on_the_guest_μB": 1.46, "highest_filled_orbital": {"eV": -0.23, "percent_on_the_guest": 17}, "lowest_empty_orbital": {"eV": 1.5, "percent_on_the_guest": 34}}, "0": {"nearest_atoms_Å": {"S": [2.39, 2.39, 2.39], "Se": [2.45]}, "guest_off_its_site_Å": 0.02, "largest_move_of_a_host_atom_Å": 0.05, "the_cell's_moment_μB": 3, "moment_on_the_guest_μB": 2.13, "highest_filled_orbital": {"eV": 0.09, "percent_on_the_guest": 21}, "lowest_empty_orbital": {"eV": 3.43, "percent_on_the_guest": 60}}, "-1": {"nearest_atoms_Å": {"S": [2.38, 2.38, 2.46], "Se": [2.53]}, "guest_off_its_site_Å": 0.33, "largest_move_of_a_host_atom_Å": 0.22, "the_cell's_moment_μB": 2, "moment_on_the_guest_μB": 1.58, "highest_filled_orbital": {"eV": 1.29, "percent_on_the_guest": 55}, "lowest_empty_orbital": {"eV": 4.62, "percent_on_the_guest": 43}}}}}, "structure": {"host": {"relaxed_in": "r²SCAN", "relaxed_by": "our DFT code", "cell": {"a": 5.459}, "sites": [["Zn", "4e", 0.2564, 0.2564, 0.2564], ["Se", "1a", 0, 0, 0], ["S", "3c", 0, 0.5, 0.5]], "starting_structure": "an ordered model of a disordered alloy, made by putting other elements into a structure from the Materials Project or the Crystallography Open Database and relaxing it with the learned potential PET-OMat"}, "defect_in_r²SCAN": {"supercell_vectors_Å": [[-5.459, -5.459, 5.459], [-5.459, 5.459, 5.459], [-5.459, 0.0, -10.918]], "the_16_nearest_atoms_from_the_guest_by_charge_Å": {"+2": [["S", 1.27, -1.44, 1.23], ["S", 1.37, 1.13, -1.45], ["S", -1.48, 1.14, 1.34], ["Se", -1.35, -1.44, -1.35], ["Zn", 0.02, 2.52, 2.66], ["Zn", 2.68, 2.53, 0.03], ["Zn", 2.68, -0.05, 2.65], ["Zn", -0.08, 2.52, -2.86], ["Zn", -2.87, 2.53, -0.09], ["Zn", -0.06, -2.93, 2.65], ["Zn", 2.67, -2.94, -0.08], ["Zn", -2.91, -0.2, 2.71], ["Zn", 2.72, -0.19, -2.92], ["Zn", -2.86, -0.06, -2.85], ["Zn", 0.02, -2.92, -2.85], ["Zn", -2.85, -2.92, 0.03]], "+1, not settled": [["S", -1.51, 1.24, 1.29], ["S", 1.29, 1.25, -1.51], ["S", 1.3, -1.5, 1.3], ["Se", -1.39, -1.38, -1.39], ["Zn", 2.62, 2.58, -0.02], ["Zn", -0.03, 2.58, 2.62], ["Zn", 2.64, -0.06, 2.64], ["Zn", -0.1, 2.6, -2.88], ["Zn", -2.89, 2.59, -0.08], ["Zn", 2.64, -2.89, -0.05], ["Zn", 2.66, -0.1, -2.89], ["Zn", -2.89, -0.11, 2.66], ["Zn", -0.05, -2.9, 2.65], ["Zn", 0.01, -2.85, -2.83], ["Zn", -2.84, -2.85, 0.01], ["Zn", -2.87, -0.01, -2.85]], "0": [["S", 1.34, -1.47, 1.34], ["S", 1.34, 1.35, -1.46], ["S", -1.47, 1.34, 1.34], ["Se", -1.45, -1.45, -1.45], ["Zn", 2.64, -0.03, 2.64], ["Zn", -0.03, 2.64, 2.65], ["Zn", 2.65, 2.64, -0.03], ["Zn", 2.64, -0.03, -2.84], ["Zn", -0.03, 2.64, -2.84], ["Zn", -2.84, -0.03, 2.64], ["Zn", -2.85, 2.64, -0.03], ["Zn", -0.03, -2.85, 2.65], ["Zn", 2.65, -2.85, -0.03], ["Zn", -0.03, -2.84, -2.83], ["Zn", -2.83, -2.84, -0.03], ["Zn", -2.84, -0.02, -2.84]], "-1": [["S", -1.6, 1.02, 1.43], ["S", 1.44, 1.02, -1.59], ["S", 1.28, -1.68, 1.25], ["Se", -1.39, -1.65, -1.4], ["Zn", -0.08, 2.29, 2.61], ["Zn", 2.64, 2.3, -0.08], ["Zn", 0.0, 2.3, -2.86], ["Zn", -2.86, 2.3, -0.02], ["Zn", 2.6, -0.36, 2.59], ["Zn", -2.92, -0.34, 2.69], ["Zn", 2.69, -0.33, -2.93], ["Zn", -2.81, -0.37, -2.82], ["Zn", 0.0, -3.08, 2.57], ["Zn", 2.6, -3.08, -0.02], ["S", 1.29, 3.69, 1.28], ["Zn", -2.79, -3.08, -0.08]]}}}, "notes": {"on all the methods": ["Charges from +3 to −3 were calculated, in a supercell of 48 atoms whose images lie 9.5 Å apart. There, at one mean-value k-point, away from Γ, VASP relaxed 65 defect structures with PBEsol, and then, with r²SCAN, the best at each charge that the defect held. A relaxation stops, often at its first step in the second functional, once it is predicted to gain under 4 meV more in the first or 8 meV in the second (16 after its first step), and that gain is counted. One that runs out of steps may have up to 50 meV left. The size correction (after Kumagai and Oba) uses a static permittivity of 8.8. Of the structures in PBEsol, 28 began from random distortions, at charges of +2, +1, 0, −1 and −2. Where PBEsol left other forms near the best there, the lowest few were relaxed in r²SCAN too. Last, seven in PBEsol began from the best structure of a nearby charge. That stage found no clearly lower state that is counted. Since the first supercell's size can decide between close structures, one more of them, at a charge of −2, was relaxed in r²SCAN in a larger one too. No clearly lower state came of that.", "Only the nearest neighbours are listed, so longer bonds may be left out.", "Every value leaves out spin–orbit coupling, which in r²SCAN narrows the host's gap by 0.05 eV (2%).", "The host was relaxed with its symmetry kept. On a coarser k-mesh that both codes took, VASP's gap with the supercell's PAW files differs from our DFT code's in HSE06 by −0.020 eV (−0.7%), and in DD-RSH-CAM by −0.018 eV (−0.5%).", "DD-RSH-CAM's share of exact exchange comes from the electronic permittivity in r²SCAN, and wasn't made self-consistent. Fitted to the screening in the random-phase approximation on r²SCAN's bands, its inverse range is 1.28 Å⁻¹.", "The search can still miss a lower structure. In 91 settled defects of a random sample, twelve further random starting structures at each charge that they held lowered the least energy at some Fermi level by over 0.1 eV in 11, in r²SCAN's first supercell. The median of those falls was 0.4 eV (17% of the gap), and the largest 1.9 eV. Counting unstable charges too, 27 of 424 states fell by over 0.1 eV. This record's values include no such further random structures.", "To scale any error here, 0.1 eV is 3.3% of this crystal's gap in HSE06. The tests and other runs of ours that the methods' notes cite mostly used earlier builds of the programs."], "on r²SCAN": ["Aligned by the mean electrostatic potential, HSE06's valence-band top lies 0.42 eV below r²SCAN's, and its conduction-band bottom 0.22 eV above r²SCAN's, whose gap is 2.40 eV with the supercell's settings. Unless it is said below, a deep level stays put while those edges move, so its depth changes by that edge's shift.", "With r²SCAN, VASP also relaxed the states that are stable or nearly so in a larger supercell, of 96 atoms whose images lie 13.4 Å apart, and corrected them likewise. That changed their energies by −0.19 eV at +2, −0.06 eV at +1, −0.03 eV at 0, +0.01 eV at −1 and −0.07 eV at −2. The results include those changes, while the structures and the relaxation that follows a capture are the first cell's. Any other charge takes the change of the nearest one that was repeated. Counting from the valence-band top, the first cell alone gave (+2/+1) at 0.08 eV; (+1/0) at 0.65 eV; (0/−1) at 2.15 eV. A still larger cell might move (+2/+1) by up to as much again, either way.", "At a charge of +1, with two unpaired electrons and 72% of the atoms' spin on one Rh, it has 3 S at 2.34 to 2.38 Å and 1 Se at 2.40 Å, where Zn had 3 S at 2.34 Å and 1 Se at 2.42 Å. At a charge of 0, with three unpaired electrons and 75% of the atoms' spin on one Rh, it has 3 S at 2.40 Å and 1 Se at 2.51 Å, where Zn had 3 S at 2.34 Å and 1 Se at 2.42 Å. At a charge of +2, with one unpaired electron and 66% of the atoms' spin on one Rh, it has 3 S at 2.29 Å and 1 Se at 2.39 Å, where Zn had 3 S at 2.34 Å and 1 Se at 2.42 Å. At a charge of −1, with two unpaired electrons and 83% of the atoms' spin on one Rh, it has 3 S at 2.37 to 2.46 Å and 1 Se at 2.57 Å, where Zn had 3 S at 2.34 Å and 1 Se at 2.42 Å, and lies 0.3 Å off the site.", "At a charge of −3 it or the atoms near it can rearrange, but the best such structure that was found misses being stable by 0.52 eV where it comes nearest: it has 3 S at 2.35 to 2.67 Å, 2 Zn at 2.49 to 2.53 Å and 1 Se at 2.67 Å, where Zn had 3 S at 2.34 Å and 1 Se at 2.42 Å, and lies 0.6 Å off the site, and 2 Zn atoms have moved 1.0 Å towards the defect's site.", "These energies put the crystal 8 meV per atom above its competing phases of other formulas, which is within the functional's error, so it is taken as level with them, which narrows the chemical potentials' range or fixes them.", "At a charge of −1 the defect can capture a hole from the valence-band top, which frees 2.19 eV. The atoms then move, by 4.2 amu^½ Å in mass-weighted distance, and give 0.42 eV to phonons, so the emission peaks at 1.77 eV. Of that relaxation, 0.12 eV is the correction for the cell's size, mostly for the ions' polarisation beyond it. The motion and its forces are only those within the cell. By the forces that set off that motion, the phonons' mean energy is 23 meV, and so the Huang–Rhys factor is 18. That makes the band 0.23 eV wide at half its height in the cold, and 0.36 eV at 300 K. The two states' parabolas cross 1.9 eV up, which is the classical barrier to capture without light. Any error in HSE06's gap passes into these energies. Stiff modes rule the phonons' mean energy, so the Huang–Rhys factor is a lower bound. This isn't the light of a transition within Rh's own d or f shells, which wasn't calculated. In our tests of an earlier version of this method in GaN, emission peaks were 0.15 to 0.9 eV too low, or 4 to 26% of its gap.", "Where Rh has a partly filled d or f shell, its levels are less sure, since r²SCAN misplaces such a shell. The spin isn't settled, since in the first supercell, with no unpaired electrons the charge of +1 lies only about 0.13 eV higher than with two. That near the valence-band top, and at so high a charge, (+2/+1) may not lie in the gap at all, given the error of the correction for the cell's size.", "At a charge of +3, where it isn't stable, the last carriers may be the band's own, which only so small a cell holds near the defect. The size correction reaches 2.0 eV in the first supercell, so the energy at a charge of +3 is less sure. The level (+2/+1) lies inside r²SCAN's own valence band, and would leave the gap if it moved with that edge to HSE06's. HSE06 often makes so wide a gap too narrow, by a few tenths of an eV or, in the widest, by over 2 eV, so levels may lie further from one edge or both than is given, and one just inside the true gap may be missed. The edges' error also passes into the formation energies of charged states, and of those with a shallow or localised carrier.", "The chemical potentials rest on energies at 0 K in r²SCAN, by our DFT code, of the elements, the host and any competing phases, each relaxed within its symmetry and searched for lower magnetic states in small cells. Those phases were picked from lists of known and predicted crystals by earlier calculations and learned potentials' estimates, so one may have been missed. Unmeasured cells that seem to be only the host with a little of the guest weren't counted.", "The potentials depend on a compound of which our lists have no measured structure. If it isn't really so stable, the defect would usually cost less."], "on HSE06": ["Our DFT code then relaxed the perfect cell and eight of the defect's structures in HSE06, on the same lattice. The perfect cell's atoms hardly moved. The valence-band top and the gap of 3.03 eV are HSE06's by our DFT code for the crystal's own cell, whose atoms were relaxed likewise, but on a k-mesh and with its symmetry kept. That hardly changed the gap.", "At each structure's end our DFT code searched for a lower electronic state, with the net spin free. The atoms were held in that search, so it can miss a state that is lower only once they have moved. For the states that count it found none more than 0.03 eV lower.", "With r²SCAN, VASP also relaxed the states that are stable or nearly so in a larger supercell, of 96 atoms whose images lie 13.4 Å apart, and corrected them likewise. That changed their energies by −0.19 eV at +2, −0.06 eV at +1, −0.03 eV at 0, +0.01 eV at −1 and −0.07 eV at −2. HSE06 wasn't run in that cell, and its energies at those charges are given the same changes. A still larger cell might move a level by up to as much again, either way. Any other charge takes the change of the nearest one that was repeated.", "As the Fermi level rises through the gap, the defect's charge goes from +1 to 0, then −1. (+1/0) lies 0.49 eV above the valence-band top and 2.55 eV below the conduction-band bottom. (0/−1) lies 2.14 eV above the valence-band top and 0.89 eV below the conduction-band bottom.", "Counting from the valence-band top, the study from r²SCAN's energies, in the same gap, has (+2/+1) at 0.21 eV; (+1/0) at 0.69 eV; (0/−1) at 2.19 eV.", "At a charge of +1, with two unpaired electrons and 62% of the atoms' spin on one Rh, it has 3 S at 2.32 to 2.35 Å and 1 Se at 2.38 Å, where Zn had 3 S at 2.34 Å and 1 Se at 2.42 Å. At a charge of 0, with three unpaired electrons and 66% of the atoms' spin on one Rh, it has 3 S at 2.38 Å and 1 Se at 2.48 Å, where Zn had 3 S at 2.34 Å and 1 Se at 2.42 Å. At a charge of −1, with two unpaired electrons and 73% of the atoms' spin on one Rh, it has 3 S at 2.36 to 2.45 Å and 1 Se at 2.52 Å, where Zn had 3 S at 2.34 Å and 1 Se at 2.42 Å, and lies 0.3 Å off the site.", "At a charge of −3 it can rearrange, but the best such structure that was found misses being stable by 0.78 eV where it comes nearest: it has 3 S at 2.32 to 2.59 Å, 2 Zn at 2.49 Å and 1 Se at 2.65 Å, where Zn had 3 S at 2.34 Å and 1 Se at 2.42 Å, and lies 0.6 Å off the site, and 2 Zn atoms have moved 0.9 to 1.1 Å towards the defect's site.", "The defect's own relaxation in HSE06 gained 0.04 eV at +3, 0.03 eV at +2, 0.02 eV at +1, 0.01 eV at 0, 0.01 eV at −1, 0.02 eV at −2 and 0.15 eV at −3.", "At a charge of −1 the defect can capture a hole from the valence-band top, which frees 2.14 eV. The atoms then move, by 4.2 amu^½ Å in mass-weighted distance, and give 0.43 eV to phonons, so the emission peaks at 1.71 eV. Of that relaxation, 0.13 eV is the correction for the cell's size, mostly for the ions' polarisation beyond it. The motion and its forces are only those within the cell. By the forces that set off that motion, the phonons' mean energy is 23 meV, and so the Huang–Rhys factor is 19. That makes the band 0.23 eV wide at half its height in the cold, and 0.36 eV at 300 K. The two states' parabolas cross 1.7 eV up, which is the classical barrier to capture without light. Any error in HSE06's gap passes into these energies. Stiff modes rule the phonons' mean energy, so the Huang–Rhys factor is a lower bound. This isn't the light of a transition within Rh's own d or f shells, which wasn't calculated. This hybrid's light, as it's calculated here, wasn't checked against measurement.", "Where Rh has a partly filled d or f shell, its levels are less sure, since its starting structures and spins come from semilocal functionals, and a hybrid too can misplace such a shell.", "HSE06 often makes so wide a gap too narrow, by a few tenths of an eV or, in the widest, by over 2 eV, so levels may lie further from one edge or both than is given, and one just inside the true gap may be missed."], "on DD-RSH-CAM": ["Our DFT code then relaxed the perfect cell and eight of the defect's structures in DD-RSH-CAM, on the same lattice. The perfect cell's atoms hardly moved. The valence-band top and the gap of 3.71 eV are DD-RSH-CAM's by our DFT code for the crystal's own cell, whose atoms were relaxed likewise, but on a k-mesh and with its symmetry kept. That widened the gap by 0.01 eV. DD-RSH-CAM's share of exact exchange falls from 100% at short range to 18% at long range, which is the inverse of the crystal's electronic permittivity, and is half way between at 0.4 Å.", "At each structure's end our DFT code searched for a lower electronic state, with the net spin free. The atoms were held in that search, so it can miss a state that is lower only once they have moved. For the states that count it found none more than 0.03 eV lower.", "With r²SCAN, VASP also relaxed the states that are stable or nearly so in a larger supercell, of 96 atoms whose images lie 13.4 Å apart, and corrected them likewise. That changed their energies by −0.19 eV at +2, −0.06 eV at +1, −0.03 eV at 0, +0.01 eV at −1 and −0.07 eV at −2. DD-RSH-CAM wasn't run in that cell, and its energies at those charges are given the same changes. A still larger cell might move a level by up to as much again, either way. Any other charge takes the change of the nearest one that was repeated.", "As the Fermi level rises through the gap, the defect's charge goes from +2 to +1, then 0, then −1. (+2/+1) lies 0.10 eV above the valence-band top and 3.61 eV below the conduction-band bottom. (+1/0) lies 0.56 eV above the valence-band top and 3.15 eV below the conduction-band bottom. (0/−1) lies 2.62 eV above the valence-band top and 1.09 eV below the conduction-band bottom.", "Counting from the valence-band top, the study from r²SCAN's energies, in HSE06's gap of 3.0 eV, has (+2/+1) at 0.21 eV; (+1/0) at 0.69 eV; (0/−1) at 2.19 eV. That puts (+2/+1) 2.83 eV, (+1/0) 2.35 eV and (0/−1) 0.85 eV below HSE06's conduction-band bottom.", "At a charge of +1, with two unpaired electrons and 68% of the atoms' spin on one Rh, it has 3 S at 2.32 to 2.35 Å and 1 Se at 2.37 Å, where Zn had 3 S at 2.34 Å and 1 Se at 2.42 Å. At a charge of +2, with one unpaired electron and 63% of the atoms' spin on one Rh, it has 3 S at 2.23 to 2.26 Å and 1 Se at 2.36 Å, where Zn had 3 S at 2.34 Å and 1 Se at 2.42 Å. At a charge of 0, with three unpaired electrons and 71% of the atoms' spin on one Rh, it has 3 S at 2.39 Å and 1 Se at 2.45 Å, where Zn had 3 S at 2.34 Å and 1 Se at 2.42 Å. At a charge of −1, with two unpaired electrons and 79% of the atoms' spin on one Rh, it has 3 S at 2.38 to 2.46 Å and 1 Se at 2.53 Å, where Zn had 3 S at 2.34 Å and 1 Se at 2.42 Å, and lies 0.3 Å off the site.", "The defect's own relaxation in DD-RSH-CAM gained 0.09 eV at +3, 0.06 eV at +2, 0.02 eV at +1, 0.01 eV at 0, 0.01 eV at −1, 0.04 eV at −2 and 0.20 eV at −3.", "At a charge of −1 the defect can capture a hole from the valence-band top, which frees 2.62 eV. The atoms then move, by 4.4 amu^½ Å in mass-weighted distance, and give 0.45 eV to phonons, so the emission peaks at 2.17 eV. Of that relaxation, 0.13 eV is the correction for the cell's size, mostly for the ions' polarisation beyond it. The motion and its forces are only those within the cell. By the forces that set off that motion, the phonons' mean energy is 23 meV, and so the Huang–Rhys factor is 19. That makes the band 0.24 eV wide at half its height in the cold, and 0.37 eV at 300 K. The two states' parabolas cross 2.6 eV up, which is the classical barrier to capture without light. Any error in DD-RSH-CAM's gap passes into these energies. Stiff modes rule the phonons' mean energy, so the Huang–Rhys factor is a lower bound. This isn't the light of a transition within Rh's own d or f shells, which wasn't calculated. This hybrid's light, as it's calculated here, wasn't checked against measurement.", "Where Rh has a partly filled d or f shell, its levels are less sure, since its starting structures and spins come from semilocal functionals, and a hybrid too can misplace such a shell. That near the valence-band top, and at so high a charge, (+2/+1) may not lie in the gap at all, given the error of the correction for the cell's size."]}, "run_times": ["HSE06 single point, with a search for lower states, in our DFT code, 2 runs (48 atoms): 119 to 156 s each on 8 vCPUs (AMD EPYC).", "HSE06 relaxation, with a search for lower states, in our DFT code, 9 runs (48 atoms): 266 to 1,648 s each on 8 vCPUs (AMD EPYC, Intel Xeon).", "HSE06 band edges of the host in our DFT code, 2 runs (8 atoms): 8 to 19 s each on 16 vCPUs (AMD EPYC, Intel Xeon).", "HSE06 relaxation of the host's own cell in our DFT code (8 atoms): 12 s on 8 vCPUs (AMD EPYC).", "DD-RSH-CAM single point, with a search for lower states, in our DFT code, 2 runs (48 atoms): 456 to 688 s each on 8 vCPUs (Intel Xeon).", "DD-RSH-CAM relaxation, with a search for lower states, in our DFT code, 10 runs (48 atoms): 330 to 1,635 s each on 8 vCPUs (AMD EPYC, Intel Xeon).", "DD-RSH-CAM band edges of the host in our DFT code, 2 runs (8 atoms): 13 to 25 s each on 16 vCPUs (AMD EPYC, Intel Xeon).", "DD-RSH-CAM relaxation of the host's own cell in our DFT code (8 atoms): 11 s on 8 vCPUs (AMD EPYC).", "HSE06 single point of a reference in our DFT code, 2 runs (1 to 2 atoms): 16 to 20 s each on 8 vCPUs (AMD EPYC).", "r²SCAN single point, with a search for lower states, in our DFT code, 5 runs (48 atoms): 29 to 147 s each on 8 vCPUs (AMD EPYC, Intel Xeon).", "r²SCAN single point of a reference in our DFT code, 2 runs (1 to 2 atoms): 4 to 5 s each on 8 vCPUs (AMD EPYC)."]}